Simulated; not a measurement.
{"material": "amorphous Si₉₁B₉ oxynitride with 68% N", "family": "silicate glasses and oxynitrides", "design": {"base": "Si", "second": "B", "second_percent": 9, "third": null, "third_percent": 0, "fourth": null, "fourth_percent": 0, "nitrogen": 68}, "nominal_atomic_percent": {"B": 3.66, "N": 40.35, "O": 18.99, "Si": 37.01}, "method": "One cell of this glass, which learned potentials quenched from the melt and DFT then relaxed. One cell's values scatter about the glass's. Springs kept the hot anions from pairing. So fast a quench leaves more disorder than a real glass has, and the composition may really crystallise or unmix. VASP then calculated the cells in r²SCAN+rVV10 at one k-point, without spin. A cell counts as relaxed if no force is over 0.15 eV/Å. A learned potential proposes how the ions follow a strain or a field, and directions in which it slides are pinned. That can leave one cell's modulus a fifth too high. The moduli are Voigt's averages, an upper bound. Neighbours are counted within 1.32 times the cation's usual distance to its three nearest anions, and their means are over the cations. The mean bond length averages each kind of bond's median. The formation energy is from the elements' crystals and molecules, whose runs had their own cutoff and k-meshes, with no correction. The electrons' responses are plain r²SCAN's. The spectrum is of independent electrons on a finer mesh, with the empty bands raised by HSE06's shift. Tauc's line is fitted where α is 30,000 to 200,000 per cm, and no gap is given where it ends well below the cells' lowest transitions. The index is at 633 nm, from ε∞ in a finite field, with that spectrum's dispersion.", "check_against_measurements": {"summary": "Against measurements on dense films and bulk glasses of oxides and oxynitrides, this method's mean error, and its root-mean-square error in a change, were: density 1% low and 5% (45 cases); Young's modulus 18% low and 21% (29 cases); index 1% high and 3% (34 cases); dielectric constant κ 3% low and 37% (76 cases); Tauc gap 13% low and 23% (31 cases, and 1 with no value). Over amorphous materials of all sorts, they were 1% high and 2% for 50 bond lengths, and 1% high and 13% for 53 coordination numbers. No formation energy or thermal conductivity was compared.", "properties": {"density": {"bar": "met", "least_change_taken_as_resolved": "12%"}, "Young's modulus": {"bar": "missed, with an error in a change of 21% (23% among films), against a bar of 11% and 64% for predicting no change", "least_change_taken_as_resolved": "26%"}, "refractive index": {"bar": "missed, with an error in a change of 4.1% among films, against a bar of 3.5% and 19% for predicting no change", "least_change_taken_as_resolved": "7%"}, "dielectric constant κ": {"bar": "missed, with an error in a change of 37% (45% among films), against a bar of 15% and 90% for predicting no change", "least_change_taken_as_resolved": "57%"}, "Tauc gap": {"bar": "missed, with an error in a change of 23%, against a bar of 9% and 39% for predicting no change", "least_change_taken_as_resolved": "26%"}, "mean bond length": {"bar": "missed, with an error in a change of 2.7% among films, against a bar of 2% and 22% for predicting no change", "least_change_taken_as_resolved": "4%"}, "mean coordination number": {"bar": "missed, with an error in a change of 13% (15% among films), against a bar of 10% and 69% for predicting no change", "least_change_taken_as_resolved": "17%"}}}, "atoms_in_the_cell": {"B": 3, "N": 41, "O": 19, "Si": 38}, "density_g_per_cm3": 2.723, "youngs_modulus_gpa": 172.05, "mean_coordination": 3.951, "mean_bond_length_angstrom": 1.695, "formation_energy_ev_per_atom": -1.528, "bulk_modulus_gpa": 107.766, "shear_modulus_gpa": 69.717, "failures": [], "structure_from_the_learned_potential": {"cubic_cell_side_angstrom": 10.662, "positions_angstrom": {"B": [[3.95, 8.645, 10.176], [8.191, 0.591, 6.58], [10.327, 0.611, 8.649]], "N": [[6.983, 5.632, 7.788], [2.642, 0.498, 8.803], [6.485, 2.99, 3.006], [5.526, 1.846, 5.073], [8.884, 8.716, 0.042], [4.157, 9.469, 1.905], [7.602, 3.214, 9.292], [6.698, 8.5, 8.859], [0.551, 6.925, 9.697], [7.37, 1.507, 7.268], [10.202, 4.567, 9.786], [2.594, 3.389, 8.448], [5.283, 8.225, 3.772], [0.458, 0.946, 4.399], [9.271, 4.015, 3.309], [5.152, 0.079, 7.623], [8.346, 0.17, 5.247], [4.338, 7.276, 10.193], [9.449, 1.538, 9.412], [6.495, 0.105, 3.008], [8.857, 1.624, 3.08], [4.67, 7.988, 6.68], [8.846, 9.461, 2.914], [10.612, 3.161, 5.398], [9.12, 7.155, 8.489], [2.877, 9.885, 4.051], [9.44, 8.093, 5.499], [2.531, 8.64, 9.898], [0.635, 8.592, 3.642], [6.837, 8.904, 6.158], [8.988, 7.031, 2.723], [2.619, 4.487, 3.03], [2.293, 5.655, 0.344], [6.968, 5.997, 10.254], [0.431, 1.292, 7.568], [0.127, 9.84, 9.011], [2.812, 6.306, 8.076], [5.032, 4.534, 9.629], [0.506, 5.175, 7.258], [0.335, 5.868, 4.305], [6.769, 8.687, 1.189]], "O": [[4.834, 4.499, 4.668], [9.014, 5.431, 5.995], [8.778, 10.24, 7.406], [4.7, 9.806, 10.057], [6.624, 6.405, 5.204], [8.646, 3.17, 0.923], [2.462, 7.164, 5.426], [4.714, 5.653, 1.531], [4.143, 1.459, 2.666], [2.365, 1.858, 6.251], [2.118, 8.89, 7.312], [2.595, 4.519, 5.917], [7.135, 3.908, 5.673], [1.673, 0.245, 2.144], [0.084, 5.474, 1.639], [7.137, 0.29, 9.892], [5.023, 2.822, 7.494], [2.736, 7.134, 2.932], [4.591, 1.861, 9.788]], "Si": [[7.438, 5.411, 6.183], [10.28, 5.871, 8.562], [1.212, 10.233, 3.647], [3.268, 4.46, 4.49], [3.118, 5.564, 1.871], [8.42, 8.332, 1.671], [3.25, 0.114, 2.536], [6.693, 4.62, 9.162], [9.17, 3.177, 10.044], [2.624, 6.895, 9.754], [0.579, 5.54, 0.156], [1.43, 7.176, 4.173], [7.249, 9.342, 10.275], [7.444, 6.939, 8.835], [5.619, 1.483, 3.375], [0.755, 1.696, 5.907], [5.714, 1.518, 6.76], [2.18, 4.819, 7.498], [8.49, 9.253, 6.066], [5.798, 9.3, 2.424], [10.055, 2.455, 3.942], [4.318, 0.404, 9.107], [10.03, 8.329, 9.502], [5.274, 5.962, 10.659], [9.604, 8.249, 3.88], [2.051, 1.798, 7.884], [6.054, 3.435, 4.626], [8.143, 3.035, 2.445], [5.792, 9.11, 7.477], [3.033, 7.609, 6.909], [8.145, 0.172, 3.572], [7.77, 1.51, 8.954], [4.274, 3.226, 8.919], [10.485, 4.88, 5.702], [3.674, 8.541, 3.308], [1.806, 9.652, 8.741], [9.873, 5.574, 2.98], [5.827, 7.813, 5.349]]}}, "structure_relaxed_by_dft": {"cubic_cell_side_angstrom": 10.645, "positions_angstrom": {"B": [[3.917, 8.634, 10.203], [8.188, 0.749, 6.533], [10.129, 0.46, 8.394]], "N": [[6.955, 5.613, 7.772], [2.583, 0.494, 8.833], [6.478, 2.99, 2.987], [5.453, 1.881, 5.049], [8.885, 8.665, 0.063], [4.165, 9.419, 1.901], [7.549, 3.202, 9.294], [6.705, 8.5, 8.863], [0.563, 6.87, 9.677], [7.274, 1.51, 7.248], [10.193, 4.522, 9.756], [2.54, 3.376, 8.466], [5.31, 8.239, 3.803], [0.473, 0.948, 4.342], [9.242, 4.009, 3.293], [5.095, 0.098, 7.627], [8.363, 0.236, 5.243], [4.318, 7.264, 10.214], [9.385, 1.513, 9.284], [6.478, 0.125, 3.011], [8.855, 1.619, 3.031], [4.709, 7.992, 6.676], [8.814, 9.437, 2.954], [10.641, 3.161, 5.35], [9.095, 7.103, 8.488], [2.871, 9.868, 4.024], [9.47, 8.143, 5.554], [2.497, 8.618, 9.915], [0.634, 8.555, 3.631], [6.885, 8.961, 6.21], [8.965, 7.019, 2.77], [2.617, 4.449, 3.036], [2.29, 5.621, 0.362], [6.942, 5.981, 10.241], [0.413, 1.217, 7.466], [0.088, 9.732, 8.926], [2.832, 6.296, 8.065], [4.989, 4.533, 9.634], [0.524, 5.162, 7.242], [0.347, 5.855, 4.302], [6.778, 8.681, 1.215]], "O": [[4.85, 4.559, 4.663], [9.025, 5.418, 5.998], [8.928, 10.435, 7.412], [4.675, 9.791, 10.044], [6.695, 6.449, 5.207], [8.667, 3.14, 0.892], [2.506, 7.161, 5.403], [4.723, 5.628, 1.56], [4.118, 1.442, 2.612], [2.389, 1.861, 6.259], [2.173, 8.881, 7.31], [2.621, 4.51, 5.927], [7.141, 3.905, 5.638], [1.662, 0.203, 2.094], [0.056, 5.474, 1.628], [7.104, 0.286, 9.91], [4.975, 2.849, 7.499], [2.755, 7.112, 2.927], [4.559, 1.86, 9.791]], "Si": [[7.447, 5.4, 6.177], [10.259, 5.823, 8.539], [1.207, 10.196, 3.614], [3.279, 4.441, 4.495], [3.124, 5.523, 1.88], [8.417, 8.309, 1.697], [3.241, 0.084, 2.495], [6.649, 4.604, 9.151], [9.159, 3.12, 9.978], [2.61, 6.878, 9.754], [0.579, 5.493, 0.155], [1.446, 7.154, 4.167], [7.25, 9.32, 10.286], [7.42, 6.918, 8.825], [5.581, 1.499, 3.348], [0.792, 1.684, 5.851], [5.62, 1.538, 6.742], [2.19, 4.808, 7.5], [8.544, 9.332, 6.097], [5.801, 9.293, 2.436], [10.048, 2.448, 3.91], [4.26, 0.407, 9.112], [10.017, 8.258, 9.488], [5.256, 5.954, 0.019], [9.59, 8.237, 3.921], [1.989, 1.778, 7.892], [6.041, 3.456, 4.599], [8.134, 3.031, 2.406], [5.788, 9.131, 7.499], [3.068, 7.592, 6.902], [8.129, 0.196, 3.558], [7.697, 1.51, 8.944], [4.219, 3.227, 8.932], [10.497, 4.864, 5.691], [3.694, 8.514, 3.326], [1.773, 9.615, 8.736], [9.852, 5.564, 2.985], [5.888, 7.847, 5.376]]}}, "run_times": ["melt and quench on the learned potential PET-MAD-S 1.6 (with VASP's single points, to correct its pressure), 6 runs (101 to 103 atoms): 5,969 to 8,483 s each on 4 vCPUs (AMD EPYC).", "r²SCAN+rVV10 relaxation in VASP, 6 runs (101 to 103 atoms): 183 to 389 s each on 16 vCPUs (AMD EPYC, Intel Xeon).", "r²SCAN response to a field in VASP, 4 runs (101 to 103 atoms): 426 to 1,464 s each on 16 vCPUs (AMD EPYC, Intel Xeon).", "r²SCAN+rVV10 force constants in VASP, 4 runs (101 to 103 atoms): 377 to 600 s each on 16 vCPUs (AMD EPYC, Intel Xeon).", "r²SCAN+rVV10 elastic constants in VASP, 6 runs (101 to 103 atoms): 485 to 775 s each on 16 vCPUs (AMD EPYC, Intel Xeon).", "HSE06 levels in VASP, 4 runs (101 to 103 atoms): 76 to 105 s each on 16 vCPUs (Intel Xeon).", "r²SCAN optical spectrum in VASP, 4 runs (101 to 103 atoms): 302 to 453 s each on 16 vCPUs (AMD EPYC, Intel Xeon)."]}